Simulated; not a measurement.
{"formula": "SrCuGaF6", "space_group": "C2", "property": "orbital make-up of the electronic states", "method": {"name": "r²SCAN, with Löwdin's projections of the states", "program": "our DFT code", "known_error": "In our tests on 61 crystals, our DFT code and VASP agreed within 0.05 eV on a centre and 1 point on a share nine times in ten, but another choice of orbitals often changes a share by 10 to 60% of itself, and typically moves a centre by 0.1 eV, or by 0.3 for an early metal's d and 0.7 for a metal's p."}, "notes": ["Our DFT code projects the states on free atoms' orbitals, made orthogonal by Löwdin's method, and our own script averages over energy, so counts and shares are approximate.", "A shell's centre is the mean energy of the middle 80% of its filled states, over all its element's atoms, and its marks are the means around their 10% and 90% points. Its count includes its share of the bonds, so a formally empty shell has one too.", "What a shell has below the lowest energy that is counted, as in the 2s bands of N, O and F, is left out, so its count can be short.", "Energies are from the valence-band top, and states are counted down to −12 eV, or −17 for Ga 4s. A shell may have gaps between its marks, so its centre is a mean and needn't be a level. Weight in a distant band can pull a mark far out, and the centre too.", "The shares of the highest filled and the lowest empty state are means over any states that are degenerate with them. Those within 0.3 eV can differ, since a flatter band nearby can outweigh that state.", "The empty d shell of Sr is projected on for the shares, and not for the counts.", "The d shell of Sr is wide enough to take in part of the neighbours' states, so its weight in the filled states can be too high.", "The remaining notes are on the crystal's structure and ground state.", "r²SCAN puts Cu's and Ag's filled d levels too high, so such a compound's gap is typically 1 to 2 eV too narrow, and can close."], "caution": "Some of these results are doubtful; see the notes after them.", "structure": {"cell": {"a": 5.4, "b": 9.529, "c": 5.029, "beta": 92.37}, "sites": [["Sr", "2a", 0, 0, 0], ["Cu", "2b", 0, 0.3343, 0.5], ["Ga", "2b", 0, 0.673, 0.5], ["F", "4c", 0.1687, 0.5364, 0.3066], ["F", "4c", 0.1676, 0.8202, 0.3128], ["F", "4c", 0.24, 0.1802, 0.2406]], "relaxed_in": "r²SCAN", "starting_structure": "a calculated one from the Alexandria database"}, "values": {"filled_shells": {"Cu 3d": {"electrons_per_atom": 9.9, "centre_eV": -0.57, "lower_mark_eV": -1.3, "upper_mark_eV": -0.1}, "Ga 4s": {"electrons_per_atom": 0.4, "centre_eV": -9.74, "lower_mark_eV": -9.8, "upper_mark_eV": -9.5}, "Ga 4p": {"electrons_per_atom": 0.6, "centre_eV": -7.92, "lower_mark_eV": -8.2, "upper_mark_eV": -6.7}, "F 2p": {"electrons_per_atom": 5.7, "centre_eV": -6.53, "lower_mark_eV": -8.3, "upper_mark_eV": -5.5}}, "shares_within_0.3_eV_of_the_valence_band_top_percent": {"Cu 3d": 86, "F 2p": 7, "the rest": 5}, "shares_within_0.3_eV_of_the_conduction_band_bottom_percent": {"Ga 4s": 11, "Cu 3d": 10, "F 2p": 6, "Ga 4p": 1, "the rest": 72}, "shares_of_the_highest_filled_state_percent": {"Cu 3d": 88, "F 2p": 8, "the rest": 4}, "shares_of_the_lowest_empty_state_percent": {"Cu 3d": 12, "Ga 4s": 11, "F 2p": 5, "the rest": 72}}, "ground_state": {"method": "r²SCAN", "program": "our DFT code", "energy_above_hull_meV_per_atom": 119, "magnetic_order": "none"}, "notes_on_the_results": {"notes": ["The rest of the states lies in shells that aren't named, such as most elements' outer s, or in no orbital, as between the atoms. At the conduction-band bottom it is so large that the named shells are a poor description. Most metals' empty p shells aren't projected on, so their neighbours' counts and shares take in part of that weight."]}, "run_times": {"this_property": ["Our DFT code, r²SCAN single point with density of states, 2 runs (9 atoms, 180 k-points, 1,584-point k-mesh for the density of states): 29 to 31 s each on 16 vCPUs (AMD EPYC).", "Of these, the runs added for the analysis of the shells (methods run: r²SCAN) used 7.7 vCPU-minutes.", "Of these, the runs added for the analysis of the band edges (methods run: r²SCAN) used 8.3 vCPU-minutes.", "A calculation may also rest on runs that weren't added for it."]}}